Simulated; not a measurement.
{"formula": "V2Ir3Pt3", "space_group": "Pm", "property": "magnetocrystalline anisotropy and orbital moments", "method": {"name": "r²SCAN with spin–orbit coupling, in the projected form, by second variation, summed by tetrahedra, without the spins' canting", "program": "dft", "known_error": "On 20 ferromagnetic metals in our tests, given their measured structures and orders, it had the measured easy direction for 16 and the anisotropy constant within a factor of two for 10, but another order can reverse its sign. r²SCAN has no unique form for spins that can tilt. On 60 random magnets with small cells, in the DFT code but with smearing, older PAW data and coarser k-meshes, the spin–orbit part in its multicollinear form, which we trust less, differed from the projected form's by a median of 21%, and had the other sign for 6."}, "notes": ["With so heavy an element, second variation can be a third off a self-consistent result.", "The anisotropy is for 0 K, and includes the dipolar energy. We haven't tested the orbital moments against measurements.", "An element's sites are numbered as they come in the structure."], "caution": "The crystal's structure or ground state is in some doubt; see the notes after the results.", "structure": {"cell": {"a": 5.452, "b": 4.373, "c": 5.473, "beta": 119.56}, "sites": [["V", "1a", 0, 0, 0], ["V", "1b", 0.3326, 0.5, 0.6859], ["Ir", "1a", -0.0002, 0, 0.5115], ["Ir", "1a", 0.5003, 0, 0.0042], ["Ir", "1b", 0.8375, 0.5, 0.6784], ["Pt", "1a", 0.5005, 0, 0.5138], ["Pt", "1b", 0.3294, 0.5, 0.177], ["Pt", "1b", 0.8377, 0.5, 0.18]], "relaxed_in": "r²SCAN", "starting_structure": "a calculated one from the Open Quantum Materials Database"}, "values": {"anisotropy_constant_MJ_per_m3": 0.64, "anisotropy_energy_meV_per_magnetic_atom": 0.23, "easy_axis": "[0.89 0 1]", "direction_is_clear_of_the_k_point_error": true, "spin_magnetisation_T": 0.06, "orbital_moments_μB": {"spins along [0.89 0 1]": {"V1": 0.025, "V2": 0.017, "Ir1": 0.027, "Ir2": 0.035, "Ir3": 0.032, "Pt1": 0.006, "Pt2": 0.016, "Pt3": 0.009}, "spins along b": {"V1": 0.006, "V2": 0.014, "Ir1": 0.03, "Ir2": 0.033, "Ir3": 0.036, "Pt1": 0.009, "Pt2": 0.015, "Pt3": 0.012}}}, "ground_state": {"method": "r²SCAN", "program": "dft", "energy_above_hull_meV_per_atom": 71, "magnetic_order": "ferromagnetic", "kind_of_order_is_decided_in_this_method": false}, "notes_on_the_results": {"notes": ["Spin–orbit coupling is added to the collinear state by second variation. In r²SCAN the spin moments within atomic spheres are V1 0.63, V2 0.43, Ir1 −0.13, Ir2 −0.14, Ir3 −0.13, Pt1 −0.04, Pt2 −0.03, Pt3 −0.04 μB.", "The easiest direction is [0.89 0 1]. Spins along b cost 0.227 meV per magnetic atom more, and along [1 0 −0.70], the hardest, 0.229. The barrier between the first two is K = 0.64 MJ/m³, to within about 0.11 from the k-points and how they are summed.", "In meV per magnetic atom, the energy along b less that along [0.89 0 1] is made of +0.253 from spin–orbit coupling in second variation with smearing, −0.026 from removing the smearing and +0.000 from the dipolar fields between the atoms (without a sample's shape). Half the change in each element's spin–orbit energy is V −0.010, Ir +0.003, Pt +0.300. That splits what two elements cause together equally between them, and would add up to the first part if second order were exact.", "Orbital moments are means over a site's atoms, projected on orthogonalised (Löwdin) atomic orbitals, in second variation, and positive where parallel to the atom's spin.", "The anisotropy field 2|K|/M would be 25.6 T and the hardness 14.25, but no field, magnetic hardness or energy product is given as a value where μ₀M is under 0.2 T.", "The dipolar part is summed over the spin density of the run without spin–orbit coupling. It leaves out each atom's field on itself, taking an atom to be all the points that lie nearest to it.", "In its projected form, r²SCAN sees the spin density only along the direction that is being tested, so a tilt of the spins away from that direction has no exchange field. Symmetry lets the spins cant when they lie along some of these directions. The projected form leaves out the energy of that canting, which can exceed the whole anisotropy, and reverse its sign.", "The finest k-mesh has 11,907 points. The directions' energies are summed on it by tetrahedra, which have no smearing but converge more slowly with the k-mesh. The density, the spin and orbital moments and the elements' shares have a Gaussian smearing of 0.1 eV. The PAW data and the cutoff, of 627 eV, are the defaults of the DFT code.", "The remaining notes are on the crystal's structure and ground state.", "The magnetic order is undecided, since the lowest states are too close to rank with confidence. DFT often gives a metal weak moments that the real one lacks, so this one's may not be real."]}, "run_times": {"this_property": ["r²SCAN single point (8 atoms, 441 k-points, spin-polarised): 60 s on 8 vCPUs (Intel Xeon).", "NumPy and SciPy, dipolar sum over the spin density: 3 s on 8 vCPUs (Intel Xeon).", "r²SCAN single point with force-theorem magnetic anisotropy, continued from the converged state, 2 runs (8 atoms, 441 k-points, spin-polarised): 8.2 min (3,528-point k-mesh for the non-self-consistent bands) and 19 min (11,907-point k-mesh for the non-self-consistent bands) on 8 vCPUs (Intel Xeon).", "Together these used 3.8 vCPU-hours."]}}